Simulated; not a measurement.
{"step": "CHCC* + O* → CCC* + OH*", "face": "Mo(111)", "about": "Part of a network of reactions for the thermal atomic layer deposition of Mo on itself. The slab was cut from the crystal at rev-vdW-DF2's lattice (a = 3.149 Å), and is 9.7 Å thick, with its lowest 50% of atoms held. In rev-vdW-DF2 its surface energy is 8% above that of the lowest face that was tried, (110). In rev-vdW-DF2's tests of this slab with Cl, CO and an adatom, a finer k-mesh than the energies' moved an energy of adsorption by up to 0.03 eV (1.5%), a wider cell (where the site was the same) by 0.010 eV (0.6%), and more held layers by 0.06 eV (3.7%), where the percentages are of those energies' mean size.", "method": "Plane-wave PAW DFT in our DFT code. rev-vdW-DF2 made the structures and vibrations, from starts that learned potentials proposed, and r²SCAN+rVV10, optB88-vdW and RPBE are single points on those structures. optB88-vdW is close kin to rev-vdW-DF2, so their agreement shows little, and RPBE has no dispersion, so it binds large fragments too weakly. A star marks what is adsorbed. Each fragment is alone in its cell on a clean face, where a film that grows is crowded and rough. Energies are electronic, with no zero-point energy unless they say so. The slab is Mo84, with its lowest 42 atoms held, in a cell of 1.20 nm² by 25 Å, with a dipole correction. Its k-mesh is 2×2 shifted for structures and 3×3 shifted for energies, which are extrapolated from a Gaussian smearing of 0.2 eV. Each energy had a search for lower electronic states. rev-vdW-DF2's also tested for a magnet, and the other methods have spin only where it found one. Wavenumbers are with the slab held still, so by the reduced mass the stretch of a bond to one of its atoms is too low, by up to about half where that atom is much the lighter. Reactants and products are each at their lowest found, and apart, from runs that aren't among those timed here. Atoms count as bonded within 1.22 times the sum of their covalent radii plus 0.1 Å, and hollows of different stacking aren't told apart.", "search": "The learned potential PET-MAD began 18 scans and 40 guesses with the bonds half made, and refined the lowest, which it also tried at 24 other places. Another learned potential climbed from 32 copies of the lowest tops. DFT tried 2 of the lowest paths, and a lower one may exist. Moves between sites and conformers are taken to be faster than the step. One calculator jumped between all these structures, which is the likely cause of any warning on its trajectory's energy.", "known_errors": ["Against 15 barriers of small molecules on Ru, Rh, Ir and NiAl, derived from measurements (three are those of functionals that match molecular beams, one of them RPBE), the mean absolute error was 0.41 eV (46% of the mean size) in rev-vdW-DF2, 0.50 (55%) in r²SCAN+rVV10, 0.35 (39%) in optB88-vdW and 0.16 (18%) in RPBE. On average rev-vdW-DF2 put the 7 from the gas 0.56 eV (77%) too low, the 5 splittings on the surface 0.29 eV (31%) too low and the 3 recombinations 0.28 eV (22%) too high. In rev-vdW-DF2, 29 differences between them of over 0.2 eV (0.87 on average) were 58% off, and 86% had the right sign. So rev-vdW-DF2 missed our pass mark (0.2 eV and 25%, with differences under 50% off and 85% right in sign). RPBE met it. Trends between faces are barely tested. No measured case had a halogen, a precursor or a large ligand, or was on Mo or a silicide.", "A random 162 steps were searched again on PET-MAD alone, about three times as hard and from another seed. In rev-vdW-DF2 its top was over 0.1 eV lower (about 14% of a typical barrier) in 24, and that much higher in 11. Only 10 of the lower ones were converged saddles that lead to the products, and those were at most 0.5 eV lower.", "As a test of the program alone, VASP made r²SCAN+rVV10 single points on the same structures for 1099 steps of smaller fragments without spin. Its barriers differed from our DFT code's by a mean 0.004 eV (0.6% of their mean size), and by at most 0.03."], "outcome": "The top is a saddle that was converged on DFT's forces, with a negative curvature along its mode. DFT relaxations from its two sides gave the structures before and after it. Those could stop at 0.05 eV/Å, so either may be a shelf and no true minimum.", "top_above_the_reactants_eV": {"rev-vdW-DF2": 1.62, "r²SCAN+rVV10": 1.77, "optB88-vdW": 1.59, "RPBE": 1.34, "range": "0.43 eV, 27% of their mean size (0.18 eV without RPBE)"}, "reaction_energy_eV": {"rev-vdW-DF2": 1.2, "r²SCAN+rVV10": 1.19, "optB88-vdW": 1.16, "RPBE": 1.01, "range": "0.19 eV, 17% of their mean size (0.04 eV without RPBE)", "signs": "agree"}, "rates": {"about": "By transition-state theory, at kT/h over the highest in free energy of the top and the two sides, with no tunnelling, diffusion or count of equivalent paths. Where two fragments meet, a constant is per site, and is to be multiplied by both coverages. The adsorbate's atoms vibrate harmonically on a rigid slab, with imaginary modes and those under 50 cm⁻¹ raised to that, which understates the entropy of what is loosely bound.", "°C": [200, 300, 400], "forward": {"rev-vdW-DF2_zero_point_change_to_the_top_eV": -0.13, "rev-vdW-DF2_prefactor_over_the_top_at_300_°C_per_s": "1.3e+13", "log10_rate_constant_per_s": {"rev-vdW-DF2": [-2.8, 0.0, 2.0], "r²SCAN+rVV10": [-4.4, -1.3, 0.9], "optB88-vdW": [-2.5, 0.2, 2.2], "RPBE": [0.2, 2.5, 4.1], "range": [4.6, 3.8, 3.2], "range_without_RPBE": [1.9, 1.5, 1.3]}}, "backward": {"rev-vdW-DF2_zero_point_change_to_the_top_eV": -0.14, "rev-vdW-DF2_prefactor_over_the_top_at_300_°C_per_s": "5.8e+12", "log10_rate_constant_per_s": {"rev-vdW-DF2": [9.8, 10.3, 10.7], "r²SCAN+rVV10": [8.0, 8.9, 9.5], "optB88-vdW": [9.6, 10.2, 10.6], "RPBE": [10.8, 11.1, 11.4], "range": [2.8, 2.2, 1.9], "range_without_RPBE": [1.8, 1.4, 1.2]}}}, "in_rev-vdW-DF2": {"apart": {"CHCC*": "C to 4 Mo (×2); C to 2 Mo", "O*": "O to 4 Mo", "CCC*": "C to 4 Mo; C to 3 Mo; C to 2 Mo", "OH*": "O to 2 Mo"}, "along_the_path": {"before": {"eV_against_the_top_on_the_structures_mesh": -1.12, "parting_C3–H4_Å": 1.09, "forming_H4–O5_Å": 3.15, "bonded": "C to 4 Mo (×2); C to 2 Mo; O to 1 Mo"}, "top": {"eV_against_the_top_on_the_structures_mesh": 0.0, "parting_C3–H4_Å": 1.42, "forming_H4–O5_Å": 1.22, "bonded": "C to 4 Mo (×2); C to 2 Mo; O to 1 Mo"}, "after": {"eV_against_the_top_on_the_structures_mesh": -0.35, "parting_C3–H4_Å": 3.08, "forming_H4–O5_Å": 0.97, "bonded": "C to 4 Mo; C to 3 Mo; C to 2 Mo; O to 1 Mo"}}, "at_the_top": {"bonds_to_the_slab_Å": {"C1–Mo(s)": [2.17, 2.23, 2.28, 2.3], "C2–Mo(s)": [2.33, 2.5, 2.52, 2.54], "C3–Mo(s)": [2.19, 2.24], "O5–Mo(s)": [1.81]}, "own_bonds_Å": {"C1–C2": 1.38, "C2–C3": 1.35, "H4–O5": 1.22}, "bader_charge_e": -2.33, "bader_charges_e": {"C1": -0.76, "C2": -0.56, "C3": -0.51, "H4": 0.48, "O5": -0.98}, "work_function_eV": {"clean": 4.27, "with_it": 4.75}, "d_band_centre_of_the_bonded_atoms_when_clean_eV": -0.15, "largest_move_of_a_slab_atom_Å": 0.25, "wavenumbers_cm-1": "1408i 158 209 237 252 313 366 407 449 499 721 978 1050 1173 1527", "structure_Å": "C1 0.00 0.00 0.56; C2 0.99 -0.90 0.90; C3 1.95 -1.76 1.33; H4 2.20 -3.03 1.89; O5 2.43 -4.23 1.91; Mo(s) 0.91 -0.13 -1.52; Mo(s) -1.76 0.34 -0.67; Mo(s) -0.83 -2.08 0.03; Mo(s) 0.07 2.17 0.03; Mo(s) 1.76 -2.64 -0.73; Mo(s) 3.36 -0.64 0.07; Mo(s) 2.54 -4.92 0.23"}}, "run_times": ["a search for a fragment's poses with the learned potential PET-MAD (88 atoms): 378 s on 16 vCPUs (AMD EPYC).", "a search for a step's saddles with the learned potential PET-MAD (89 atoms): 1,580 s on 16 vCPUs (AMD EPYC).", "rev-vdW-DF2 search for a saddle and its ends in our DFT code, with the learned potential PET-MAD choosing the steps (89 atoms): 2,456 s on 16 vCPUs (Intel Xeon).", "rev-vdW-DF2 relaxation of a slab in our DFT code (84 atoms): 71 s on 16 vCPUs (Intel Xeon).", "rev-vdW-DF2 single point on a slab in our DFT code, with a search for lower electronic states, 3 runs (84 to 89 atoms): 55 to 939 s each on 16 vCPUs (AMD EPYC, Intel Xeon).", "r²SCAN+rVV10 single point on a slab in our DFT code, with a search for lower electronic states, 2 runs (84 to 89 atoms): 183 to 289 s each on 16 vCPUs (AMD EPYC).", "optB88-vdW single point on a slab in our DFT code, with a search for lower electronic states, 2 runs (84 to 89 atoms): 81 to 84 s each on 16 vCPUs (AMD EPYC, Intel Xeon).", "RPBE single point on a slab in our DFT code, with a search for lower electronic states, 2 runs (84 to 89 atoms): 70 to 168 s each on 16 vCPUs (AMD EPYC, Intel Xeon).", "searches for saddles and their ends with a learned potential, and not DFT (89 atoms): 21 s on one shared H100.", "rev-vdW-DF2 force constants of an adsorbate by finite differences in our DFT code (89 atoms): 616 s on 16 vCPUs (AMD EPYC)."]}